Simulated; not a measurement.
{"formula": "CeHo3S6", "space_group": "P2_1/m", "property": "magnetic ground state among collinear orders", "method": {"name": "r²SCAN", "program": "our DFT code", "known_error": "On compounds of Ce, Yb and the actinides in our tests, it told rightly whether a magnet has a net moment or is an antiferromagnet in 29 of 41, and gave moments to 30 of 43 that have no magnetic order."}, "notes": ["The moments are spins alone, and a site's is that within a sphere whose radius is about 0.4 of its atom's shortest bond.", "Ho is calculated as trivalent, with its 4f electrons held in the core, so their moment and levels are left out. Its PAW file is pslibrary's, regenerated with an added f projector that was set by agreement with VASP.", "r²SCAN leaves the 4f electron of trivalent Ce at the Fermi level, which can make an insulator a metal. A partly filled 4f shell has several states in r²SCAN, and a calculation can end in one that is up to 0.1 eV per atom above the lowest.", "Beside the open 4f shell of trivalent Ce, Eu or Yb, the gap in r²SCAN usually opens at the 4f levels, and was 4 to 8 times too narrow in our tests on five oxides.", "The moment on Ce is the spin alone, without the orbital moment, which opposes the spin and is usually larger."], "caution": "Some of these results are doubtful; see the notes after them.", "values": {"magnetic_order_without_the_4f_moments_of_Ho": "ferromagnetic", "kind_of_order_is_decided_in_this_method": false, "net_moment_without_the_4f_moments_of_Ho_μB_per_formula_unit": 1.0, "magnetisation_without_the_4f_moments_of_Ho_T": 0.05, "site_moments_without_the_4f_moments_of_Ho_μB": {"Ce": 0.99}, "list_of_orders_from_another_structure_or_filling": [{"order": "spins opposed in all of the Ce–Ce pairs at 3.97 Å, half at 4.62 Å, half at 7.61 Å and half at 10.32 Å", "energy_meV_per_magnetic_atom": -105}, {"order": "spins opposed in none of the Ce–Ce pairs at 3.97 Å, none at 4.62 Å, none at 7.61 Å and all at 10.32 Å", "energy_meV_per_magnetic_atom": -104}, {"order": "parallel spins", "energy_meV_per_magnetic_atom": 0}, {"order": "spins opposed in none of the Ce–Ce pairs at 3.97 Å, none at 4.62 Å, all at 7.61 Å and all at 10.32 Å", "energy_meV_per_magnetic_atom": 0.2}]}, "structure": {"cell": {"a": 11.041, "b": 3.98, "c": 11.305, "beta": 108.8}, "sites": [["Ce", "2e", 0.0494, 0.25, 0.1944], ["Ho", "2e", 0.1611, 0.25, 0.587], ["Ho", "2e", 0.4422, 0.25, 0.3331], ["Ho", "2e", 0.6792, 0.25, 0.0015], ["S", "2e", 0.1192, 0.25, 0.9631], ["S", "2e", 0.394, 0.25, 0.558], ["S", "2e", 0.478, 0.25, 0.1115], ["S", "2e", 0.7329, 0.25, 0.7714], ["S", "2e", 0.8033, 0.25, 0.2511], ["S", "2e", 0.9178, 0.25, 0.5928]], "relaxed_in": "r²SCAN", "starting_structure": "a calculated one from the Materials Project"}, "ground_state": {"method": "r²SCAN", "program": "our DFT code", "energy_above_hull_meV_per_atom": 0}, "notes_on_the_results": {"notes": ["By their coarse meshes of k-points, the list's energies can be several meV off.", "The magnetic order is undecided, since the lowest states are too close to rank with confidence. One of them has opposed spins and no net moment, and the values are for another.", "This is the lowest state found from ten collinear starts. The list's distances and energies, per Ce, are from rougher runs with fewer k-points, on the structure to which parallel spins first relaxed. With the two compared states relaxed and with the full k-points, the best other state (spins opposed in none of the pairs at 3.97 Å, all at 4.62 Å, all at 7.61 Å and all at 10.32 Å) lies within 0.1 meV per Ce of it. The gap depends on the order: in r²SCAN and on the same k-points, another state, with opposed spins and no net moment, has a gap that is 0.06 eV wider. The list leaves out further states, from +0.2 up. In the list, the states at 0 and +0.2 are metals.", "Parallel spins gain 108 meV per Ce by a distortion that changes the crystal's symmetry, to which an opposed order led, and the comparison allows for that. Much of that gain may come from another filling of the f orbitals, and not from the atoms' moves.", "The list is from before parallel spins gained 108 meV per Ce, so its differences hold much of that gain, and aren't couplings of the spins."]}}